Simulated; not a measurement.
{"formula": "YCuSn3", "space_group": "Pbcm", "property": "plasma frequency and Fermi velocity", "method": {"name": "r²SCAN", "program": "The DFT code and BoltzTraP2 26.3.1", "known_error": "In our tests on 28 metals, its plasma frequencies missed the measured ones by 13% in the median and were mostly too high, most of all in the magnets Fe and FeSn, at 1.7 and 2.6 times the measured."}, "notes": ["BoltzTraP2 interpolated the bands from 3840 irreducible k-points. The sums over the Fermi surface are at 300 K, without spin–orbit coupling. The plasma frequency is Drude's, unscreened. All electrons are taken to have one mean free path λ, which isn't calculated. Correlations that make electrons heavier are left out.", "The remaining notes are on the crystal's structure and ground state.", "r²SCAN puts grey tin, the reference for Sn, about 0.1 eV per atom too far below white tin, the metal (against the real difference in Mehl et al., arXiv:2010.07168). So a metal's formation energy can be about 0.1 eV too high for each Sn atom, as our fit to measured intermetallics also finds, with a wide scatter. That changes its energy above the hull only where elemental Sn is a competing phase."], "values": {"plasma_frequency_eV": 4.16, "rms_fermi_velocity_1e5_m_per_s": 5.94, "resistivity_times_mean_free_path_1e-16_ohm_m2": 18.6, "lowest_plasma_frequency_eV": 3.17, "highest_plasma_frequency_eV": 4.62, "resistivity_times_mean_free_path_along_best_axis_1e-16_ohm_m2": 15.8, "resistivity_times_mean_free_path_along_worst_axis_1e-16_ohm_m2": 28.5}, "structure": {"cell": {"a": 12.486, "b": 6.146, "c": 6.05}, "sites": [["Y", "4d", 0.1984, 0.0048, 0.25], ["Cu", "4c", 0.3855, 0.25, 0], ["Sn", "4c", 0.0012, 0.25, 0], ["Sn", "4d", 0.2684, 0.5177, 0.25], ["Sn", "4d", 0.4471, 0.8997, 0.25]], "relaxed_in": "r²SCAN", "starting_structure": "a calculated one from the Alexandria database"}, "ground_state": {"method": "r²SCAN", "program": "dft", "energy_above_hull_meV_per_atom": 79, "magnetic_order": "none"}, "notes_on_the_results": {"notes": ["The plasma frequency is 4.62 eV along c, 4.53 along b and 3.17 along a, with a root mean square of 4.16. On their own k-mesh, these sums have 0.43 states per eV and atom at the Fermi level.", "The resistivity times λ is 15.8 × 10⁻¹⁶ Ω m² along c, 15.8 along b and 28.5 along a, with a harmonic mean of 18.6."]}, "run_times": {"this_property": ["r²SCAN single point with band energies, 16 runs (20 atoms, 100 k-points): from 29 s (bands at 216 k-points) to 3.0 min (bands at 720 k-points) on 16 vCPUs, summing to 25 min.", "BoltzTraP2, band interpolation and Boltzmann transport, 5 runs (20 atoms): from 3 s (10 bands, 42 irreducible k-points) to 15 s (12 bands, 1,440 irreducible k-points) on 4 vCPUs (AMD EPYC), summing to 32 s.", "BoltzTraP2, band interpolation and Boltzmann transport (20 atoms, 12 bands, 3,840 irreducible k-points): 63 s on 32 vCPUs (Intel Xeon).", "Together these used 7.2 vCPU-hours."]}}